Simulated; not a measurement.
{"formula": "Au2AlBi", "space_group": "R-3m", "property": "electric field gradients and quadrupole couplings", "method": {"name": "r²SCAN", "program": "dft", "known_error": "These runs use's own PAW data, which differ from the ground state's."}, "notes": ["Spin–orbit coupling is left out, which can move the gradients at and beside Au and Bi. In our tests it moved some heavy elements' by next to nothing, and Bi's in Bi₂Se₃ by over half."], "caution": "Some of these results are doubtful; see the notes after them.", "structure": {"cell": {"a": 4.247, "c": 16.448}, "sites": [["Au", "6c", 0, 0, 0.2798], ["Al", "3a", 0, 0, 0], ["Bi", "3b", 0, 0, 0.5]], "relaxed_in": "r²SCAN", "starting_structure": "a calculated one from the Alexandria database"}, "values": {"sites": {"Au": {"Vzz_1e21_V_per_m2": 4.25, "asymmetry": 0.0, "isotope": "197Au", "quadrupole_coupling_size_MHz": 56.2, "highest_NQR_line_MHz": 28.1}, "Al": {"Vzz_1e21_V_per_m2": 4.3, "asymmetry": 0.0, "isotope": "27Al", "quadrupole_coupling_size_MHz": 15.2, "highest_NQR_line_MHz": 4.57}, "Bi": {"Vzz_1e21_V_per_m2": 27.5, "asymmetry": 0.0, "Vzz_axis": "along c", "isotope": "209Bi", "quadrupole_coupling_size_MHz": 281, "highest_NQR_line_MHz": 46.8}}}, "ground_state": {"method": "r²SCAN", "program": "dft", "energy_above_hull_meV_per_atom": 107, "magnetic_order": "none"}, "notes_on_the_results": {"notes": ["The gradients are for atoms at rest. Vzz is the tensor's principal value of largest size. A coupling is the size of eQVzz/h, for the isotope's tabulated quadrupole moment Q (Stone, IAEA, INDC(NDS)-0833, 2021, and for Bi arXiv:2503.19488).", "By Löwdin's projections in the DFT code, Bi's p orbital along the axis of Vzz holds 0.94 electrons, and the two across it 1.08 each on average. These counts move charge from anions to cations, so they compare only between sites with like neighbours, and to about 0.03 electron. In our tests an imbalance of under 0.2 electron followed the gradient poorly.", "The gradient at Au is less sure than the known error says. Those of linear gold(I) were 11 to 38% too small, and those of square-planar gold(III) up to 1.9 mm/s off, most of all where the measured one is near zero.", "At Au and Al, a coarser mesh of k-points may change the gradient by up to a quarter, or by 0.04 × 10²¹ V/m² where it is small."]}, "run_times": {"this_property": ["r²SCAN single point with electric field gradients (4 atoms, 12,544 k-points): 2.4 min on 4 vCPUs (Intel Xeon).", "r²SCAN single point with electric field gradients on a coarser k-mesh as a check (4 atoms, 5,324 k-points): 1.7 min on 4 vCPUs (Intel Xeon).", "r²SCAN single point (4 atoms, 2,560 k-points): 20 s on 4 vCPUs (AMD EPYC).", "Together these used 18 vCPU-minutes."]}}